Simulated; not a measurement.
{"formula": "Pd2IrS2", "space_group": "Ibam", "property": "relaxed structure and formation energy", "method": {"name": "r²SCAN", "program": "dft", "known_error": "On compounds other than oxides and halides in our tests, it missed measured formation enthalpies by 0.06 eV per atom and volumes by 1.6% on average. Its competing phases and elements may have used any of our builds. Put on one zero, their energies agreed within 0.13 meV per atom in nine of ten, but about one magnetic run in fifty ended in another state."}, "notes": ["The values with spin–orbit coupling rest on a further run, with no atom moved. All the others leave it out.", "The hull is built from a list of measured and predicted phases of these elements, in the same method. Most of those were relaxed by a learned potential and then loosely by DFT, which in a few left the potential's cell as it was.", "In our tests the cohesive energies of 22 transition metals missed by 0.4 eV per atom on average, and a compound carries its elements' errors in proportion.", "The states at the Fermi level are averaged over about 0.1 eV.", "The formation energy is relative to fcc Pd (ferromagnetic in r²SCAN, unlike the real metal; the moments lower that metal by about 10 meV per Pd atom), fcc Ir and orthorhombic S₈.", "Our list of phases has no other structure of this formula, so none was compared."], "structure": {"cell": {"a": 5.858, "b": 10.057, "c": 5.328}, "sites": [["Ir", "4a", 0, 0, 0.25], ["Pd", "8j", 0.1073, 0.3798, 0], ["S", "8j", 0.2145, 0.1451, 0]], "relaxed_in": "r²SCAN", "before_relaxation": {"source": "a guess, made by putting other elements into a known structure and scaling its cell", "space_group": "Ibam", "cell": {"a": 6.014, "b": 10.62, "c": 4.981}, "sites": [["Ir", "4a", 0, 0, 0.25], ["Pd", "8j", 0.1207, 0.387, 0], ["S", "8j", 0.2122, 0.1423, 0]]}}, "values": {"formation_energy_eV_per_atom": -0.2, "energy_above_hull_meV_per_atom": 173, "cohesive_energy_eV_per_atom": 4.45, "band_gap_eV": 0.0, "states_at_fermi_level_per_eV_per_atom": 0.35, "unenhanced_sommerfeld_coefficient_mJ_per_K2_per_mol_of_atoms": 0.84, "density_g_per_cm3": 9.93, "volume_Å3_per_atom": 15.69, "magnetic_order": "none", "formation_energy_with_spin_orbit_eV_per_atom": -0.193, "band_gap_with_spin_orbit_eV": 0.0, "states_at_fermi_level_with_spin_orbit_per_eV_per_atom": 0.39, "dimensions_of_bonding": 3, "is_polar": false, "nearest_neighbours_Å": {"Pd–S": 2.31, "Ir–S": 2.34}, "neighbours": {"Ir": "4 S at 2.34 Å, 2 Ir at 2.66 Å and 4 Pd at 2.92 Å [IrS₄ tetrahedron, angles 103 to 115°]", "Pd": "5 S (1 at 2.31, 1 at 2.44 and 3 at 2.87 Å), 3 Pd (1 at 2.73 and 2 at 2.95 Å) and 2 Ir at 2.92 Å", "S": "5 Pd (1 at 2.31, 1 at 2.44 and 3 at 2.87 Å) and 2 Ir at 2.34 Å"}, "lowest_mixture_of_other_formulas": [{"formula": "PdS", "space_group": "P4_2/m", "share_of_atoms": 0.8, "formation_energy_eV_per_atom": -0.467, "structure_is_from": "the Materials Project"}, {"formula": "Ir", "share_of_atoms": 0.2}], "energy_above_that_mixture_meV_per_atom": 173}, "notes_on_the_results": {"notes": ["DFT reaches this structure both by itself and after a learned potential has taken the relaxation's first steps. No distortion of lower symmetry was looked for, except any that an order of spins or orbitals brings, so the crystal may be unstable against one.", "Through its 4 S, Ir shares edges with 2 Ir and 4 Pd, and corners with 12 Pd. Through its 5 S, Pd shares edges with 2 Ir and 7 Pd, and corners with 6 Ir and 6 Pd (Pd–S–Pd 111 to 174°).", "No lower state came from starting with parallel spins."]}, "run_times": {"relaxation_and_ground_state": ["The learned potential PET-MAD, first guess at the structure, which DFT may not use (10 atoms): 15 s on 4 vCPUs (Intel Xeon).", "r²SCAN single point, 6 runs (10 atoms): from 9 s (240 k-points, light settings) to 23 s (600 k-points) on 4 vCPUs (AMD EPYC), summing to 87 s.", "r²SCAN relaxation, 2 runs (10 atoms): 11 s (245 k-points, 8 steps) and 18 s (600 k-points, 6 steps) on 16 vCPUs (AMD EPYC).", "r²SCAN relaxation, 2 runs (10 atoms): 10 s (5×5×5 k-mesh, 2 steps) and 20 s (120 k-points, 6 steps) on 4 vCPUs (AMD EPYC).", "r²SCAN single point with band energies (10 atoms, 300 k-points, bands at 258 k-points): 13 s on 16 vCPUs (AMD EPYC).", "r²SCAN single point with density of states (10 atoms, 135 k-points, 1,080-point k-mesh for the density of states): 9 s on 16 vCPUs (AMD EPYC).", "r²SCAN+SOC single point with density of states (10 atoms, 135 k-points, 1,080-point k-mesh for the density of states): 30 s on 16 vCPUs (AMD EPYC).", "Together these used 30 vCPU-minutes."]}}